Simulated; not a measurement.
{"material": "amorphous Ba₀.₆Al₀.₄O₁.₂ on 4H-SiC", "family": "amorphous insulators on GaN and silicon carbide", "design": {"channel": "4H-SiC", "host": "Ba", "guest": "Al", "share": 0.4, "nitrogen": 0}, "what": "one periodic stack of amorphous Ba₀.₆Al₀.₄O₁.₂ and 4H-SiC(0001), with two interfaces", "formula": "Al18Ba27C120H24O66Si120", "method": "Quenched from the melt with the learned potential PET-MAD, and partly relaxed in r²SCAN with the channel's inner planes held. The barriers use this stack's line-up, HSE06 edges for the channel, and dielectric-dependent PBE0 edges for the vibrating glass. The channel is two mirrored halves, whose backs are capped with hydrogen and face each other across a gap.", "check_against_measurements": {"summary": "Barriers for holes were compared with 18 photoemission values from three groups, mostly of simple oxides on GaN. A change of insulator within one group's values was 0.63 eV off, against 1.03 eV for predicting no change, but among the metal oxides alone it was hardly better than predicting no change. Barriers for electrons failed the same check (1.6 eV off, no better than no change), and oxynitrides, the interface's own dipole and the other properties are unchecked.", "properties": {"barrier for holes": {"bar": "missed, with an error in a change of 0.63 eV, where 0.5 was allowed and predicting no change gives 1.03", "least_change_taken_as_resolved": "0.65 eV"}}, "failed": {"barrier for electrons": "an error in a change of 1.63 eV, against a bar of 0.50 and 1.60 for predicting no change"}}, "known_limit": "Against 12 measured cases on GaN and SiC, ten of this method's conduction edges were within about 0.8 eV, as often high as low. MgO's was about 3 eV too low, and that of an oxide of Al and Ti 1.5 eV too high. So a change in the barrier for electrons between insulators was no better than predicting none.", "caveats": ["By our own rule, a cell is partly crystallised if its cations' strongest Bragg peak is over half a perfect crystal's. Glassy ones have 0.15 to 0.4 of it, and some lie between.", "The hybrid's gaps of these glasses can miss those of real films by about 2 eV either way. Silica's is 9.9 eV against a measured 8.9 (Afanas'ev and Stesmans, 2000), and MgO's barriers on GaN are 2.3 eV for holes and 0.1 for electrons, against a measured 1.2 and 2.8 (Supardan and colleagues, 2019)."], "quench_ps": 13.8, "partly_crystallised": false, "strongest_bragg_peak_of_the_cations": 0.214, "barriers_ev": {"electrons": -0.884, "holes": 3.104}, "r2scan_gap_at_one_k_point_ev": 0.933, "largest_force_left_ev_angstrom": 0.138, "structure_from_learned_potential": {"lattice_angstrom": [[9.228, 5.328, 0.0], [-9.228, 5.328, 0.0], [0.0, 0.0, 52.135]], "sites_fractional": [["Si", 0.0012, 0.504, 0.5151], ["Si", 0.1701, 0.846, 0.5281], ["Si", 0.0017, 0.0055, 0.5266], ["Si", 0.1614, 0.3358, 0.525], ["Si", 0.332, 0.6655, 0.5287], ["Si", 0.3342, 0.1749, 0.5255], ["Si", 0.4996, 0.5029, 0.5259], ["Si", 0.6696, 0.837, 0.528], ["Si", 0.5057, 0.0096, 0.5274], ["Si", 0.6636, 0.334, 0.5258], ["Si", 0.8431, 0.6701, 0.5259], ["Si", 0.8316, 0.1723, 0.5251], ["C", 0.1685, 0.6745, 0.5152], ["C", 0.3365, 0.0054, 0.5144], ["C", 0.1658, 0.1706, 0.5132], ["C", 0.3319, 0.5031, 0.5138], ["C", 0.4995, 0.8358, 0.5159], ["C", 0.5011, 0.3375, 0.5133], ["C", 0.6718, 0.6701, 0.5147], ["C", 0.8346, 0.0041, 0.5144], ["C", 0.6657, 0.1706, 0.5129], ["C", 0.831, 0.4995, 0.5125], ["C", 0.0043, 0.8396, 0.5139], ["C", 0.9983, 0.3359, 0.5112], ["Si", 0.169, 0.6701, 0.4771], ["Si", 0.3339, 0.0011, 0.4781], ["Si", 0.1666, 0.1671, 0.4775], ["Si", 0.3338, 0.5009, 0.4778], ["Si", 0.5003, 0.8336, 0.4787], ["Si", 0.4997, 0.3335, 0.4774], ["Si", 0.6676, 0.668, 0.4782], ["Si", 0.8331, 0.9999, 0.478], ["Si", 0.6654, 0.1664, 0.4773], ["Si", 0.8309, 0.4992, 0.4762], ["Si", 0.001, 0.8354, 0.4778], ["Si", 0.9995, 0.3321, 0.4757], ["C", 0.1667, 0.5, 0.4654], ["C", 0.3333, 0.8333, 0.4654], ["C", 0.1667, 1.0, 0.4654], ["C", 0.3333, 0.3333, 0.4654], ["C", 0.5, 0.6667, 0.4654], ["C", 0.5, 0.1667, 0.4654], ["C", 0.6667, 0.5, 0.4654], ["C", 0.8333, 0.8333, 0.4654], ["C", 0.6667, 1.0, 0.4654], ["C", 0.8333, 0.3333, 0.4654], ["C", 0.0, 0.6667, 0.4654], ["C", 0.0, 0.1667, 0.4654], ["Si", 0.1667, 0.5, 0.429], ["Si", 0.3333, 0.8333, 0.429], ["Si", 0.1667, 1.0, 0.429], ["Si", 0.3333, 0.3333, 0.429], ["Si", 0.5, 0.6667, 0.429], ["Si", 0.5, 0.1667, 0.429], ["Si", 0.6667, 0.5, 0.429], ["Si", 0.8333, 0.8333, 0.429], ["Si", 0.6667, 1.0, 0.429], ["Si", 0.8333, 0.3333, 0.429], ["Si", 0.0, 0.6667, 0.429], ["Si", 0.0, 0.1667, 0.429], ["C", 0.1667, 0.6667, 0.417], ["C", 0.3333, 0.0, 0.417], ["C", 0.1667, 0.1667, 0.417], ["C", 0.3333, 0.5, 0.417], ["C", 0.5, 0.8333, 0.417], ["C", 0.5, 0.3333, 0.417], ["C", 0.6667, 0.6667, 0.417], ["C", 0.8333, 0.0, 0.417], ["C", 0.6667, 0.1667, 0.417], ["C", 0.8333, 0.5, 0.417], ["C", 0.0, 0.8333, 0.417], ["C", 0.0, 0.3333, 0.417], ["Si", 0.1667, 0.6667, 0.3807], ["Si", 0.3333, 0.0, 0.3807], ["Si", 0.1667, 0.1667, 0.3807], ["Si", 0.3333, 0.5, 0.3807], ["Si", 0.5, 0.8333, 0.3807], ["Si", 0.5, 0.3333, 0.3807], ["Si", 0.6667, 0.6667, 0.3807], ["Si", 0.8333, 0.0, 0.3807], ["Si", 0.6667, 0.1667, 0.3807], ["Si", 0.8333, 0.5, 0.3807], ["Si", 0.0, 0.8333, 0.3807], ["Si", 0.0, 0.3333, 0.3807], ["C", 1.0, 0.5, 0.3688], ["C", 0.1667, 0.8333, 0.3688], ["C", 0.0, 0.0, 0.3688], ["C", 0.1667, 0.3333, 0.3688], ["C", 0.3333, 0.6667, 0.3688], ["C", 0.3333, 0.1667, 0.3688], ["C", 0.5, 0.5, 0.3688], ["C", 0.6667, 0.8333, 0.3688], ["C", 0.5, 1.0, 0.3688], ["C", 0.6667, 0.3333, 0.3688], ["C", 0.8333, 0.6667, 0.3688], ["C", 0.8333, 0.1667, 0.3688], ["Si", 1.0, 0.5, 0.3325], ["Si", 0.1667, 0.8333, 0.3325], ["Si", 0.0, 0.0, 0.3325], ["Si", 0.1667, 0.3333, 0.3325], ["Si", 0.3333, 0.6667, 0.3325], ["Si", 0.3333, 0.1667, 0.3325], ["Si", 0.5, 0.5, 0.3325], ["Si", 0.6667, 0.8333, 0.3325], ["Si", 0.5, 1.0, 0.3325], ["Si", 0.6667, 0.3333, 0.3325], ["Si", 0.8333, 0.6667, 0.3325], ["Si", 0.8333, 0.1667, 0.3325], ["C", 0.1667, 0.6667, 0.3204], ["C", 0.3333, 0.0, 0.3204], ["C", 0.1667, 0.1667, 0.3204], ["C", 0.3333, 0.5, 0.3204], ["C", 0.5, 0.8333, 0.3204], ["C", 0.5, 0.3333, 0.3204], ["C", 0.6667, 0.6667, 0.3204], ["C", 0.8333, 0.0, 0.3204], ["C", 0.6667, 0.1667, 0.3204], ["C", 0.8333, 0.5, 0.3204], ["C", 0.0, 0.8333, 0.3204], ["C", 0.0, 0.3333, 0.3204], ["H", 0.1667, 0.6667, 0.2998], ["H", 0.3333, 0.0, 0.2998], ["H", 0.1667, 0.1667, 0.2998], ["H", 0.3333, 0.5, 0.2998], ["H", 0.5, 0.8333, 0.2998], ["H", 0.5, 0.3333, 0.2998], ["H", 0.6667, 0.6667, 0.2998], ["H", 0.8333, 0.0, 0.2998], ["H", 0.6667, 0.1667, 0.2998], ["H", 0.8333, 0.5, 0.2998], ["H", 0.0, 0.8333, 0.2998], ["H", 0.0, 0.3333, 0.2998], ["Si", 0.0011, 0.5016, 0.0007], ["Si", 0.167, 0.8366, 0.9977], ["Si", 0.9994, 0.0033, 0.9994], ["Si", 0.1659, 0.3354, 0.0012], ["Si", 0.3363, 0.6696, 0.9993], ["Si", 0.3368, 0.1705, 0.9969], ["Si", 0.505, 0.5032, 0.998], ["Si", 0.6657, 0.8336, 0.9995], ["Si", 0.4972, 0.9962, 0.9997], ["Si", 0.6683, 0.337, 0.0014], ["Si", 0.8355, 0.6696, 0.0012], ["Si", 0.8316, 0.1684, 0.9995], ["C", 0.1687, 0.6698, 0.0112], ["C", 0.3332, 0.0022, 0.0108], ["C", 0.1687, 0.1681, 0.0114], ["C", 0.3358, 0.5022, 0.0113], ["C", 0.5005, 0.8334, 0.0125], ["C", 0.5002, 0.3354, 0.0114], ["C", 0.6679, 0.6689, 0.0119], ["C", 0.8322, 0.0014, 0.0117], ["C", 0.6647, 0.1662, 0.0115], ["C", 0.8355, 0.5026, 0.0133], ["C", 0.0021, 0.8378, 0.0115], ["C", 0.9983, 0.3341, 0.0127], ["Si", 0.1674, 0.6677, 0.0478], ["Si", 0.333, 0.0005, 0.0474], ["Si", 0.1675, 0.1665, 0.0478], ["Si", 0.3342, 0.5006, 0.0478], ["Si", 0.4999, 0.8332, 0.0483], ["Si", 0.4993, 0.3335, 0.0478], ["Si", 0.6665, 0.6669, 0.0481], ["Si", 0.8331, 0.0001, 0.048], ["Si", 0.6662, 0.1661, 0.0481], ["Si", 0.8337, 0.5005, 0.0488], ["Si", 0.0009, 0.8346, 0.0479], ["Si", 0.9994, 0.3333, 0.0485], ["C", 0.1667, 0.5, 0.0603], ["C", 0.3333, 0.8333, 0.0603], ["C", 0.1667, 1.0, 0.0603], ["C", 0.3333, 0.3333, 0.0603], ["C", 0.5, 0.6667, 0.0603], ["C", 0.5, 0.1667, 0.0603], ["C", 0.6667, 0.5, 0.0603], ["C", 0.8333, 0.8333, 0.0603], ["C", 0.6667, 1.0, 0.0603], ["C", 0.8333, 0.3333, 0.0603], ["C", 0.0, 0.6667, 0.0603], ["C", 0.0, 0.1667, 0.0603], ["Si", 0.1667, 0.5, 0.0966], ["Si", 0.3333, 0.8333, 0.0966], ["Si", 0.1667, 1.0, 0.0966], ["Si", 0.3333, 0.3333, 0.0966], ["Si", 0.5, 0.6667, 0.0966], ["Si", 0.5, 0.1667, 0.0966], ["Si", 0.6667, 0.5, 0.0966], ["Si", 0.8333, 0.8333, 0.0966], ["Si", 0.6667, 1.0, 0.0966], ["Si", 0.8333, 0.3333, 0.0966], ["Si", 0.0, 0.6667, 0.0966], ["Si", 0.0, 0.1667, 0.0966], ["C", 0.1667, 0.6667, 0.1087], ["C", 0.3333, 0.0, 0.1087], ["C", 0.1667, 0.1667, 0.1087], ["C", 0.3333, 0.5, 0.1087], ["C", 0.5, 0.8333, 0.1087], ["C", 0.5, 0.3333, 0.1087], ["C", 0.6667, 0.6667, 0.1087], ["C", 0.8333, 0.0, 0.1087], ["C", 0.6667, 0.1667, 0.1087], ["C", 0.8333, 0.5, 0.1087], ["C", 0.0, 0.8333, 0.1087], ["C", 0.0, 0.3333, 0.1087], ["Si", 0.1667, 0.6667, 0.1449], ["Si", 0.3333, 0.0, 0.1449], ["Si", 0.1667, 0.1667, 0.1449], ["Si", 0.3333, 0.5, 0.1449], ["Si", 0.5, 0.8333, 0.1449], ["Si", 0.5, 0.3333, 0.1449], ["Si", 0.6667, 0.6667, 0.1449], ["Si", 0.8333, 0.0, 0.1449], ["Si", 0.6667, 0.1667, 0.1449], ["Si", 0.8333, 0.5, 0.1449], ["Si", 0.0, 0.8333, 0.1449], ["Si", 0.0, 0.3333, 0.1449], ["C", 1.0, 0.5, 0.1569], ["C", 0.1667, 0.8333, 0.1569], ["C", 0.0, 0.0, 0.1569], ["C", 0.1667, 0.3333, 0.1569], ["C", 0.3333, 0.6667, 0.1569], ["C", 0.3333, 0.1667, 0.1569], ["C", 0.5, 0.5, 0.1569], ["C", 0.6667, 0.8333, 0.1569], ["C", 0.5, 1.0, 0.1569], ["C", 0.6667, 0.3333, 0.1569], ["C", 0.8333, 0.6667, 0.1569], ["C", 0.8333, 0.1667, 0.1569], ["Si", 1.0, 0.5, 0.1932], ["Si", 0.1667, 0.8333, 0.1932], ["Si", 0.0, 0.0, 0.1932], ["Si", 0.1667, 0.3333, 0.1932], ["Si", 0.3333, 0.6667, 0.1932], ["Si", 0.3333, 0.1667, 0.1932], ["Si", 0.5, 0.5, 0.1932], ["Si", 0.6667, 0.8333, 0.1932], ["Si", 0.5, 1.0, 0.1932], ["Si", 0.6667, 0.3333, 0.1932], ["Si", 0.8333, 0.6667, 0.1932], ["Si", 0.8333, 0.1667, 0.1932], ["C", 0.1667, 0.6667, 0.2053], ["C", 0.3333, 0.0, 0.2053], ["C", 0.1667, 0.1667, 0.2053], ["C", 0.3333, 0.5, 0.2053], ["C", 0.5, 0.8333, 0.2053], ["C", 0.5, 0.3333, 0.2053], ["C", 0.6667, 0.6667, 0.2053], ["C", 0.8333, 0.0, 0.2053], ["C", 0.6667, 0.1667, 0.2053], ["C", 0.8333, 0.5, 0.2053], ["C", 0.0, 0.8333, 0.2053], ["C", 0.0, 0.3333, 0.2053], ["H", 0.1667, 0.6667, 0.2258], ["H", 0.3333, 0.0, 0.2258], ["H", 0.1667, 0.1667, 0.2258], ["H", 0.3333, 0.5, 0.2258], ["H", 0.5, 0.8333, 0.2258], ["H", 0.5, 0.3333, 0.2258], ["H", 0.6667, 0.6667, 0.2258], ["H", 0.8333, 0.0, 0.2258], ["H", 0.6667, 0.1667, 0.2258], ["H", 0.8333, 0.5, 0.2258], ["H", 0.0, 0.8333, 0.2258], ["H", 0.0, 0.3333, 0.2258], ["Al", 0.2301, 0.4267, 0.7338], ["O", 0.8724, 0.6525, 0.5556], ["O", 0.1965, 0.3132, 0.76], ["O", 0.1825, 0.8738, 0.5597], ["O", 0.6709, 0.4829, 0.7316], ["Al", 0.529, 0.8808, 0.6535], ["Ba", 0.1586, 0.0118, 0.9308], ["O", 0.8391, 0.6594, 0.97], ["O", 0.1816, 0.2494, 0.8277], ["O", 0.4167, 0.7212, 0.9204], ["O", 0.9338, 0.8803, 0.8964], ["O", 0.9451, 0.946, 0.7014], ["Ba", 0.5725, 0.1758, 0.9357], ["O", 0.1255, 0.0631, 0.7865], ["O", 0.4194, 0.5242, 0.7286], ["Ba", 0.3271, 0.4464, 0.9362], ["Ba", 0.3298, 0.9806, 0.6834], ["O", 0.1854, 0.8753, 0.7309], ["O", 0.3371, 0.8104, 0.6468], ["O", 0.0332, 0.6055, 0.6268], ["O", 0.5641, 0.9193, 0.8709], ["O", 0.0761, 0.7821, 0.6645], ["Ba", 0.1526, 0.6691, 0.9335], ["Ba", 0.0246, 0.0214, 0.65], ["O", 0.2187, 0.9763, 0.8314], ["Al", 0.6069, 0.1975, 0.5803], ["O", 0.7883, 0.5453, 0.6618], ["Ba", 0.5725, 0.3759, 0.6885], ["O", 0.3632, 0.9529, 0.9012], ["O", 0.3176, 0.1631, 0.6562], ["O", 0.6082, 0.8671, 0.6252], ["Al", 0.9956, 0.1775, 0.9552], ["Ba", 0.8574, 0.4063, 0.8159], ["Ba", 0.6233, 0.6548, 0.6469], ["O", 0.4531, 0.3946, 0.6246], ["Al", 0.692, 0.134, 0.6983], ["O", 0.6146, 0.0571, 0.668], ["Ba", 0.4529, 0.7794, 0.7209], ["O", 0.9485, 0.2145, 0.7962], ["O", 0.7069, 0.7667, 0.7348], ["Al", 0.8363, 0.505, 0.9567], ["O", 0.3096, 0.6547, 0.5594], ["Al", 0.1573, 0.6789, 0.6533], ["O", 0.0545, 0.1976, 0.9239], ["O", 0.7096, 0.0148, 0.7181], ["Al", 0.0444, 0.1691, 0.7746], ["O", 0.6536, 0.829, 0.968], ["O", 0.5092, 0.7516, 0.6766], ["Al", 0.5141, 0.8398, 0.9509], ["Al", 0.045, 0.418, 0.7019], ["Al", 0.3726, 0.1998, 0.6227], ["O", 0.3245, 0.178, 0.5566], ["Al", 0.1347, 0.0693, 0.8207], ["O", 0.0456, 0.2612, 0.6337], ["Ba", 0.3792, 0.8506, 0.5938], ["O", 0.1269, 0.5164, 0.7307], ["O", 0.017, 0.007, 0.5582], ["O", 0.8415, 0.1734, 0.968], ["O", 0.9897, 0.502, 0.9692], ["Al", 0.4845, 0.8815, 0.9011], ["O", 0.7631, 0.2544, 0.5993], ["Ba", 0.8419, 0.0527, 0.5911], ["Ba", 0.9408, 0.6973, 0.7104], ["Ba", 0.4181, 0.356, 0.7972], ["O", 0.1487, 0.3256, 0.7044], ["Ba", 0.8434, 0.316, 0.6437], ["O", 0.4961, 0.9782, 0.9684], ["Ba", 0.4669, 0.0571, 0.8527], ["O", 0.9324, 0.0435, 0.7514], ["O", 0.6252, 0.9714, 0.9244], ["O", 0.493, 0.499, 0.5565], ["Ba", 0.6996, 0.6494, 0.5845], ["O", 0.344, 0.1752, 0.9657], ["O", 0.903, 0.2502, 0.8486], ["O", 0.4738, 0.1419, 0.6048], ["O", 0.1161, 0.5375, 0.6751], ["O", 0.2004, 0.0978, 0.6047], ["Ba", 0.8514, 0.0702, 0.8888], ["O", 0.61, 0.2758, 0.7981], ["Ba", 0.1711, 0.8335, 0.7819], ["O", 0.8553, 0.3065, 0.6981], ["Ba", 0.7452, 0.7232, 0.9309], ["O", 0.1468, 0.3287, 0.97], ["Al", 0.9291, 0.6744, 0.6426], ["O", 0.1239, 0.3316, 0.5546], ["O", 0.6678, 0.3408, 0.5572], ["Ba", 0.8029, 0.8144, 0.7894], ["Ba", 0.957, 0.4633, 0.5751], ["O", 0.8348, 0.1951, 0.5551], ["O", 0.994, 0.0182, 0.9677], ["O", 0.9511, 0.9996, 0.832], ["O", 0.5143, 0.5094, 0.9671], ["Al", 0.8251, 0.9466, 0.7246], ["Al", 0.1802, 0.0322, 0.5729], ["O", 0.8717, 0.7773, 0.6263], ["Ba", 0.7019, 0.2806, 0.7533], ["O", 0.5561, 0.164, 0.7118], ["Al", 0.9897, 0.1905, 0.8286], ["O", 0.3501, 0.682, 0.9677], ["Ba", 0.2581, 0.4036, 0.6583], ["O", 0.1613, 0.8377, 0.9666], ["O", 0.679, 0.8404, 0.5589], ["O", 0.5763, 0.5862, 0.7769], ["O", 0.6873, 0.3528, 0.9702], ["Al", 0.5929, 0.5829, 0.7438], ["O", 0.8407, 0.5298, 0.9243], ["Ba", 0.2921, 0.4006, 0.5876], ["Ba", 0.1755, 0.1012, 0.7276], ["Ba", 0.9801, 0.7967, 0.858], ["O", 0.5235, 0.0383, 0.5588], ["O", 0.9425, 0.6843, 0.8025]]}, "structure_after_r2scan": {"lattice_angstrom": [[9.228, 5.328, 0.0], [-9.228, 5.328, 0.0], [0.0, 0.0, 52.135]], "sites_fractional": [["Si", 0.0011, 0.5016, 0.5165], ["Si", 0.1694, 0.8408, 0.5271], ["Si", 0.0008, 0.0008, 0.5255], ["Si", 0.161, 0.33, 0.5257], ["Si", 0.3321, 0.6641, 0.528], ["Si", 0.3327, 0.1709, 0.5258], ["Si", 0.5033, 0.5037, 0.5263], ["Si", 0.6692, 0.841, 0.5276], ["Si", 0.5035, 0.0064, 0.5269], ["Si", 0.6614, 0.3307, 0.5262], ["Si", 0.8409, 0.6682, 0.5259], ["Si", 0.8321, 0.1748, 0.5249], ["C", 0.1685, 0.6717, 0.5148], ["C", 0.3355, 0.0034, 0.5143], ["C", 0.1657, 0.1674, 0.5132], ["C", 0.3323, 0.4996, 0.5146], ["C", 0.4984, 0.8345, 0.5155], ["C", 0.4998, 0.3359, 0.5138], ["C", 0.6718, 0.672, 0.5149], ["C", 0.8354, 0.0057, 0.5144], ["C", 0.6646, 0.1686, 0.5129], ["C", 0.8306, 0.4973, 0.5132], ["C", 0.0028, 0.8353, 0.5135], ["C", 0.0011, 0.3356, 0.5117], ["Si", 0.1683, 0.6689, 0.4769], ["Si", 0.3337, 0.0009, 0.4779], ["Si", 0.1668, 0.1668, 0.4774], ["Si", 0.3337, 0.4999, 0.4781], ["Si", 0.4999, 0.8333, 0.4785], ["Si", 0.4994, 0.333, 0.4777], ["Si", 0.6678, 0.6685, 0.4782], ["Si", 0.8333, 0.0004, 0.4779], ["Si", 0.6651, 0.1662, 0.4773], ["Si", 0.8312, 0.4986, 0.4764], ["Si", 0.0007, 0.8344, 0.4775], ["Si", 0.0001, 0.3325, 0.4759], ["C", 0.1667, 0.5, 0.4654], ["C", 0.3333, 0.8333, 0.4654], ["C", 0.1667, 1.0, 0.4654], ["C", 0.3333, 0.3333, 0.4654], ["C", 0.5, 0.6667, 0.4654], ["C", 0.5, 0.1667, 0.4654], ["C", 0.6667, 0.5, 0.4654], ["C", 0.8333, 0.8333, 0.4654], ["C", 0.6667, 1.0, 0.4654], ["C", 0.8333, 0.3333, 0.4654], ["C", 0.0, 0.6667, 0.4654], ["C", 0.0, 0.1667, 0.4654], ["Si", 0.1667, 0.5, 0.429], ["Si", 0.3333, 0.8333, 0.429], ["Si", 0.1667, 1.0, 0.429], ["Si", 0.3333, 0.3333, 0.429], ["Si", 0.5, 0.6667, 0.429], ["Si", 0.5, 0.1667, 0.429], ["Si", 0.6667, 0.5, 0.429], ["Si", 0.8333, 0.8333, 0.429], ["Si", 0.6667, 1.0, 0.429], ["Si", 0.8333, 0.3333, 0.429], ["Si", 0.0, 0.6667, 0.429], ["Si", 0.0, 0.1667, 0.429], ["C", 0.1667, 0.6667, 0.417], ["C", 0.3333, 0.0, 0.417], ["C", 0.1667, 0.1667, 0.417], ["C", 0.3333, 0.5, 0.417], ["C", 0.5, 0.8333, 0.417], ["C", 0.5, 0.3333, 0.417], ["C", 0.6667, 0.6667, 0.417], ["C", 0.8333, 0.0, 0.417], ["C", 0.6667, 0.1667, 0.417], ["C", 0.8333, 0.5, 0.417], ["C", 0.0, 0.8333, 0.417], ["C", 0.0, 0.3333, 0.417], ["Si", 0.1667, 0.6667, 0.3807], ["Si", 0.3333, 0.0, 0.3807], ["Si", 0.1667, 0.1667, 0.3807], ["Si", 0.3333, 0.5, 0.3807], ["Si", 0.5, 0.8333, 0.3807], ["Si", 0.5, 0.3333, 0.3807], ["Si", 0.6667, 0.6667, 0.3807], ["Si", 0.8333, 0.0, 0.3807], ["Si", 0.6667, 0.1667, 0.3807], ["Si", 0.8333, 0.5, 0.3807], ["Si", 0.0, 0.8333, 0.3807], ["Si", 0.0, 0.3333, 0.3807], ["C", 1.0, 0.5, 0.3688], ["C", 0.1667, 0.8333, 0.3688], ["C", 0.0, 0.0, 0.3688], ["C", 0.1667, 0.3333, 0.3688], ["C", 0.3333, 0.6667, 0.3688], ["C", 0.3333, 0.1667, 0.3688], ["C", 0.5, 0.5, 0.3688], ["C", 0.6667, 0.8333, 0.3688], ["C", 0.5, 1.0, 0.3688], ["C", 0.6667, 0.3333, 0.3688], ["C", 0.8333, 0.6667, 0.3688], ["C", 0.8333, 0.1667, 0.3688], ["Si", 1.0, 0.5, 0.3325], ["Si", 0.1667, 0.8333, 0.3325], ["Si", 0.0, 0.0, 0.3325], ["Si", 0.1667, 0.3333, 0.3325], ["Si", 0.3333, 0.6667, 0.3325], ["Si", 0.3333, 0.1667, 0.3325], ["Si", 0.5, 0.5, 0.3325], ["Si", 0.6667, 0.8333, 0.3325], ["Si", 0.5, 1.0, 0.3325], ["Si", 0.6667, 0.3333, 0.3325], ["Si", 0.8333, 0.6667, 0.3325], ["Si", 0.8333, 0.1667, 0.3325], ["C", 0.1667, 0.6667, 0.3204], ["C", 0.3333, 0.0, 0.3204], ["C", 0.1667, 0.1667, 0.3204], ["C", 0.3333, 0.5, 0.3204], ["C", 0.5, 0.8333, 0.3204], ["C", 0.5, 0.3333, 0.3204], ["C", 0.6667, 0.6667, 0.3204], ["C", 0.8333, 0.0, 0.3204], ["C", 0.6667, 0.1667, 0.3204], ["C", 0.8333, 0.5, 0.3204], ["C", 0.0, 0.8333, 0.3204], ["C", 0.0, 0.3333, 0.3204], ["H", 0.1667, 0.6667, 0.2998], ["H", 0.3333, 0.0, 0.2998], ["H", 0.1667, 0.1667, 0.2998], ["H", 0.3333, 0.5, 0.2998], ["H", 0.5, 0.8333, 0.2998], ["H", 0.5, 0.3333, 0.2998], ["H", 0.6667, 0.6667, 0.2998], ["H", 0.8333, 0.0, 0.2998], ["H", 0.6667, 0.1667, 0.2998], ["H", 0.8333, 0.5, 0.2998], ["H", 0.0, 0.8333, 0.2998], ["H", 0.0, 0.3333, 0.2998], ["Si", 0.0, 0.4997, 0.001], ["Si", 0.1663, 0.8343, 0.9983], ["Si", 0.9986, 0.0015, 0.0001], ["Si", 0.1646, 0.3333, 0.0014], ["Si", 0.3351, 0.6678, 1.0], ["Si", 0.3363, 0.1694, 0.9975], ["Si", 0.5044, 0.502, 0.9985], ["Si", 0.6659, 0.8329, 0.0002], ["Si", 0.4966, 0.9947, 0.0001], ["Si", 0.6674, 0.3352, 0.0013], ["Si", 0.8348, 0.6676, 0.0012], ["Si", 0.8311, 0.167, 0.9998], ["C", 0.1676, 0.6678, 0.0114], ["C", 0.3328, 0.0008, 0.0109], ["C", 0.1683, 0.1669, 0.0116], ["C", 0.3347, 0.5002, 0.0113], ["C", 0.5001, 0.8322, 0.0127], ["C", 0.5001, 0.3342, 0.0116], ["C", 0.668, 0.6679, 0.012], ["C", 0.8319, 0.0004, 0.012], ["C", 0.664, 0.165, 0.0115], ["C", 0.8344, 0.5008, 0.0132], ["C", 0.0011, 0.8356, 0.0115], ["C", 0.9979, 0.333, 0.0127], ["Si", 0.1671, 0.6672, 0.0479], ["Si", 0.333, 0.0003, 0.0476], ["Si", 0.1674, 0.1664, 0.0479], ["Si", 0.3339, 0.5001, 0.0479], ["Si", 0.4999, 0.833, 0.0485], ["Si", 0.4994, 0.3333, 0.0479], ["Si", 0.6666, 0.6667, 0.0482], ["Si", 0.8329, 0.9999, 0.0482], ["Si", 0.666, 0.1659, 0.0481], ["Si", 0.8335, 0.5001, 0.0488], ["Si", 0.0006, 0.8341, 0.048], ["Si", 0.9993, 0.3331, 0.0486], ["C", 0.1667, 0.5, 0.0603], ["C", 0.3333, 0.8333, 0.0603], ["C", 0.1667, 1.0, 0.0603], ["C", 0.3333, 0.3333, 0.0603], ["C", 0.5, 0.6667, 0.0603], ["C", 0.5, 0.1667, 0.0603], ["C", 0.6667, 0.5, 0.0603], ["C", 0.8333, 0.8333, 0.0603], ["C", 0.6667, 1.0, 0.0603], ["C", 0.8333, 0.3333, 0.0603], ["C", 0.0, 0.6667, 0.0603], ["C", 0.0, 0.1667, 0.0603], ["Si", 0.1667, 0.5, 0.0966], ["Si", 0.3333, 0.8333, 0.0966], ["Si", 0.1667, 1.0, 0.0966], ["Si", 0.3333, 0.3333, 0.0966], ["Si", 0.5, 0.6667, 0.0966], ["Si", 0.5, 0.1667, 0.0966], ["Si", 0.6667, 0.5, 0.0966], ["Si", 0.8333, 0.8333, 0.0966], ["Si", 0.6667, 1.0, 0.0966], ["Si", 0.8333, 0.3333, 0.0966], ["Si", 0.0, 0.6667, 0.0966], ["Si", 0.0, 0.1667, 0.0966], ["C", 0.1667, 0.6667, 0.1087], ["C", 0.3333, 0.0, 0.1087], ["C", 0.1667, 0.1667, 0.1087], ["C", 0.3333, 0.5, 0.1087], ["C", 0.5, 0.8333, 0.1087], ["C", 0.5, 0.3333, 0.1087], ["C", 0.6667, 0.6667, 0.1087], ["C", 0.8333, 0.0, 0.1087], ["C", 0.6667, 0.1667, 0.1087], ["C", 0.8333, 0.5, 0.1087], ["C", 0.0, 0.8333, 0.1087], ["C", 0.0, 0.3333, 0.1087], ["Si", 0.1667, 0.6667, 0.1449], ["Si", 0.3333, 0.0, 0.1449], ["Si", 0.1667, 0.1667, 0.1449], ["Si", 0.3333, 0.5, 0.1449], ["Si", 0.5, 0.8333, 0.1449], ["Si", 0.5, 0.3333, 0.1449], ["Si", 0.6667, 0.6667, 0.1449], ["Si", 0.8333, 0.0, 0.1449], ["Si", 0.6667, 0.1667, 0.1449], ["Si", 0.8333, 0.5, 0.1449], ["Si", 0.0, 0.8333, 0.1449], ["Si", 0.0, 0.3333, 0.1449], ["C", 1.0, 0.5, 0.1569], ["C", 0.1667, 0.8333, 0.1569], ["C", 0.0, 0.0, 0.1569], ["C", 0.1667, 0.3333, 0.1569], ["C", 0.3333, 0.6667, 0.1569], ["C", 0.3333, 0.1667, 0.1569], ["C", 0.5, 0.5, 0.1569], ["C", 0.6667, 0.8333, 0.1569], ["C", 0.5, 1.0, 0.1569], ["C", 0.6667, 0.3333, 0.1569], ["C", 0.8333, 0.6667, 0.1569], ["C", 0.8333, 0.1667, 0.1569], ["Si", 1.0, 0.5, 0.1932], ["Si", 0.1667, 0.8333, 0.1932], ["Si", 0.0, 0.0, 0.1932], ["Si", 0.1667, 0.3333, 0.1932], ["Si", 0.3333, 0.6667, 0.1932], ["Si", 0.3333, 0.1667, 0.1932], ["Si", 0.5, 0.5, 0.1932], ["Si", 0.6667, 0.8333, 0.1932], ["Si", 0.5, 1.0, 0.1932], ["Si", 0.6667, 0.3333, 0.1932], ["Si", 0.8333, 0.6667, 0.1932], ["Si", 0.8333, 0.1667, 0.1932], ["C", 0.1667, 0.6667, 0.2053], ["C", 0.3333, 0.0, 0.2053], ["C", 0.1667, 0.1667, 0.2053], ["C", 0.3333, 0.5, 0.2053], ["C", 0.5, 0.8333, 0.2053], ["C", 0.5, 0.3333, 0.2053], ["C", 0.6667, 0.6667, 0.2053], ["C", 0.8333, 0.0, 0.2053], ["C", 0.6667, 0.1667, 0.2053], ["C", 0.8333, 0.5, 0.2053], ["C", 0.0, 0.8333, 0.2053], ["C", 0.0, 0.3333, 0.2053], ["H", 0.1667, 0.6667, 0.2258], ["H", 0.3333, 0.0, 0.2258], ["H", 0.1667, 0.1667, 0.2258], ["H", 0.3333, 0.5, 0.2258], ["H", 0.5, 0.8333, 0.2258], ["H", 0.5, 0.3333, 0.2258], ["H", 0.6667, 0.6667, 0.2258], ["H", 0.8333, 0.0, 0.2258], ["H", 0.6667, 0.1667, 0.2258], ["H", 0.8333, 0.5, 0.2258], ["H", 0.0, 0.8333, 0.2258], ["H", 0.0, 0.3333, 0.2258], ["Al", 0.2167, 0.3556, 0.7365], ["O", 0.8642, 0.6521, 0.5562], ["O", 0.184, 0.2362, 0.7616], ["O", 0.1799, 0.8592, 0.5589], ["O", 0.6565, 0.422, 0.7386], ["Al", 0.5096, 0.8031, 0.6549], ["Ba", 0.1564, 0.0028, 0.9336], ["O", 0.8388, 0.6554, 0.9698], ["O", 0.1793, 0.1871, 0.8291], ["O", 0.4229, 0.7042, 0.9219], ["O", 0.9376, 0.8635, 0.8998], ["O", 0.9146, 0.874, 0.7043], ["Ba", 0.5713, 0.1685, 0.9365], ["O", 0.1015, 0.9882, 0.7891], ["O", 0.4066, 0.4557, 0.733], ["Ba", 0.3272, 0.428, 0.9369], ["Ba", 0.3213, 0.9361, 0.6812], ["O", 0.1733, 0.8104, 0.733], ["O", 0.3183, 0.742, 0.6501], ["O", 0.0095, 0.5314, 0.6321], ["O", 0.5618, 0.882, 0.8714], ["O", 0.0575, 0.7173, 0.6682], ["Ba", 0.1582, 0.6612, 0.935], ["Ba", 0.9869, 0.9483, 0.6506], ["O", 0.2079, 0.9121, 0.8332], ["Al", 0.5944, 0.1852, 0.58], ["O", 0.7635, 0.4815, 0.6671], ["Ba", 0.5418, 0.3368, 0.6964], ["O", 0.3477, 0.914, 0.8986], ["O", 0.2867, 0.106, 0.655], ["O", 0.5794, 0.7918, 0.6253], ["Al", 0.9919, 0.1718, 0.9556], ["Ba", 0.8521, 0.3479, 0.8167], ["Ba", 0.5958, 0.5701, 0.6448], ["O", 0.4008, 0.3415, 0.6234], ["Al", 0.6723, 0.0678, 0.7003], ["O", 0.591, 0.9777, 0.6707], ["Ba", 0.4248, 0.7017, 0.7195], ["O", 0.9423, 0.1541, 0.7984], ["O", 0.6817, 0.703, 0.7391], ["Al", 0.8354, 0.5006, 0.9565], ["O", 0.3118, 0.6524, 0.559], ["Al", 0.1385, 0.6131, 0.6573], ["O", 0.0476, 0.1869, 0.9241], ["O", 0.6788, 0.9472, 0.7219], ["Al", 0.0283, 0.0983, 0.7765], ["O", 0.6547, 0.8286, 0.9686], ["O", 0.4995, 0.673, 0.6768], ["Al", 0.5121, 0.8331, 0.9519], ["Al", 0.0311, 0.3477, 0.7049], ["Al", 0.3375, 0.1531, 0.6212], ["O", 0.3192, 0.1665, 0.5572], ["Al", 0.1199, 0.0019, 0.8232], ["O", 0.9876, 0.1794, 0.6371], ["Ba", 0.3911, 0.8399, 0.5934], ["O", 0.1094, 0.4403, 0.7345], ["O", 0.0122, 0.9924, 0.5571], ["O", 0.8391, 0.1697, 0.9682], ["O", 0.9879, 0.4987, 0.9693], ["Al", 0.4801, 0.8569, 0.9013], ["O", 0.7476, 0.2415, 0.6], ["Ba", 0.8844, 0.0858, 0.5877], ["Ba", 0.9281, 0.6315, 0.714], ["Ba", 0.4026, 0.2826, 0.7975], ["O", 0.1429, 0.2624, 0.7063], ["Ba", 0.7955, 0.2456, 0.6456], ["O", 0.4944, 0.9742, 0.9686], ["Ba", 0.463, 0.0111, 0.8508], ["O", 0.9113, 0.9767, 0.7537], ["O", 0.617, 0.9618, 0.9244], ["O", 0.5099, 0.5077, 0.5573], ["Ba", 0.7117, 0.6903, 0.5845], ["O", 0.3434, 0.1751, 0.9661], ["O", 0.9165, 0.2151, 0.8498], ["O", 0.4585, 0.1146, 0.6049], ["O", 0.1046, 0.4795, 0.6802], ["O", 0.1692, 0.0454, 0.6044], ["Ba", 0.8494, 0.0457, 0.8903], ["O", 0.5951, 0.2006, 0.8001], ["Ba", 0.1648, 0.7742, 0.7845], ["O", 0.8432, 0.2328, 0.7011], ["Ba", 0.7297, 0.7115, 0.933], ["O", 0.144, 0.3239, 0.97], ["Al", 0.9075, 0.6042, 0.6472], ["O", 0.1256, 0.3123, 0.5561], ["O", 0.6587, 0.3319, 0.5577], ["Ba", 0.793, 0.7515, 0.7946], ["Ba", 0.9318, 0.4688, 0.5774], ["O", 0.8378, 0.2105, 0.5547], ["O", 0.9924, 0.0148, 0.9684], ["O", 0.9432, 0.9455, 0.8356], ["O", 0.5151, 0.5095, 0.9675], ["Al", 0.7972, 0.879, 0.7277], ["Al", 0.1733, 0.0128, 0.5716], ["O", 0.8537, 0.7014, 0.6284], ["Ba", 0.6913, 0.211, 0.755], ["O", 0.5445, 0.1166, 0.7117], ["Al", 0.9895, 0.1373, 0.8306], ["O", 0.349, 0.6797, 0.9684], ["Ba", 0.2154, 0.3284, 0.6571], ["O", 0.1616, 0.8327, 0.9671], ["O", 0.6781, 0.8586, 0.5586], ["O", 0.5576, 0.5283, 0.7826], ["O", 0.6852, 0.3495, 0.9699], ["Al", 0.5774, 0.5246, 0.7496], ["O", 0.8377, 0.5197, 0.9237], ["Ba", 0.3115, 0.4325, 0.5854], ["Ba", 0.1478, 0.0271, 0.7276], ["Ba", 0.0001, 0.7581, 0.8686], ["O", 0.5179, 0.03, 0.5585], ["O", 0.9322, 0.6189, 0.8024]]}, "definitions": "The barrier for holes is the channel's valence edge less the insulator's, and that for electrons is the insulator's conduction edge less the channel's. By our own rule, the glass's valence edge passes over one filled level for every 20 anions, which in oxides usually puts it 0.2 to 0.7 eV under the highest, and with nitrogen can put it further. Its conduction edge passes over up to as many empty levels that are spread over fewer than ten atoms.", "run_times": ["r²SCAN and HSE06 on the channel's crystal (8 atoms): 8 s on 16 vCPUs (Intel Xeon).", "melt, quench and vibrations of the glass with PET-MAD, 6 runs (99 atoms): 1,309 to 2,111 s each on 4 vCPUs (AMD EPYC).", "r²SCAN relaxation of the glass in the DFT code, 6 runs (99 atoms): 98 to 584 s each on 16 vCPUs (AMD EPYC).", "levels of the glass in the DFT code, once with HSE06 and twice with dielectric-dependent PBE0, 6 runs (99 atoms): 202 to 371 s each on 16 vCPUs (AMD EPYC).", "melt and quench of the insulator on the channel with PET-MAD, 10 runs (279 atoms): 486 to 1,387 s each on 16 vCPUs (AMD EPYC, Intel Xeon).", "r²SCAN relaxation of the stack in the DFT code, 10 runs (375 atoms): 350 to 1,085 s each on 16 vCPUs (Intel Xeon)."]}